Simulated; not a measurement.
{"formula": "Nb2V4C3P3", "space_group": "C2/c", "property": "Bader charges", "method": {"name": "r²SCAN, with Bader's analysis of the density", "program": "our DFT code", "known_error": "In our tests on over 100 crystals, our DFT code's and VASP's mean charges of an element differed by 0.01 e in the median, and by about 0.3 e at most, in perchlorates, where our DFT code's match a calculation with all the electrons."}, "notes": ["A Bader charge is not an oxidation state: in a salt it's usually smaller, and in an alloy it also counts how the atoms share the space.", "Our own script averages the atoms' charges, and gives any maximum of the density on a bond between two like atoms of a non-metal or metalloid to those atoms.", "Electrons between the atoms, as in an electride, count as an atom's unless the density has a maximum there."], "structure": {"cell": {"a": 9.454, "b": 5.456, "c": 11.548, "beta": 105.78}, "sites": [["Nb", "8f", 0.0496, 0.0835, 0.8969], ["V", "8f", 0.1156, 0.4193, 0.0961], ["V", "8f", 0.2168, 0.4152, 0.4038], ["C", "4c", 0.25, 0.25, 0], ["C", "8f", 0.0858, 0.2579, 0.5], ["P", "4e", 0, 0.5617, 0.25], ["P", "8f", 0.1777, 0.0945, 0.2502]], "relaxed_in": "r²SCAN", "starting_structure": "a calculated one from the Open Quantum Materials Database"}, "values": {"mean_charges_e": {"Nb": 1.6, "V": 1.38, "C": -1.77, "P": -1.13}, "mean_basin_volumes_Å3": {"Nb": 11.5, "V": 8.6, "C": 11.3, "P": 17.4}}, "ground_state": {"method": "r²SCAN", "program": "our DFT code", "energy_above_hull_meV_per_atom": 48, "magnetic_order": "none"}, "run_times": {"this_property": ["Our DFT code, r²SCAN single point with Bader charges (24 atoms, 324 k-points): 38 s on 16 vCPUs (Intel Xeon)."]}}